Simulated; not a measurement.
{"formula": "ScAuZn", "space_group": "Immm", "property": "plasma frequency and Fermi velocity", "method": {"name": "r²SCAN", "program": "The DFT code and BoltzTraP2 26.3.1", "known_error": "In our tests on 28 metals, its plasma frequencies missed the measured ones by 13% in the median and were mostly too high, most of all in the magnets Fe and FeSn, at 1.7 and 2.6 times the measured."}, "notes": ["BoltzTraP2 interpolated the bands from 832 irreducible k-points. The sums over the Fermi surface are at 300 K, without spin–orbit coupling. The plasma frequency is Drude's, unscreened. All electrons are taken to have one mean free path λ, which isn't calculated. Correlations that make electrons heavier are left out."], "values": {"plasma_frequency_eV": 4.68, "rms_fermi_velocity_1e5_m_per_s": 5.98, "resistivity_times_mean_free_path_1e-16_ohm_m2": 14.2, "lowest_plasma_frequency_eV": 4.14, "highest_plasma_frequency_eV": 5.56, "resistivity_times_mean_free_path_along_best_axis_1e-16_ohm_m2": 10.0, "resistivity_times_mean_free_path_along_worst_axis_1e-16_ohm_m2": 18.0}, "structure": {"cell": {"a": 4.452, "b": 6.179, "c": 7.759}, "sites": [["Sc", "4g", 0, 0.2528, 0], ["Au", "4i", 0, 0, 0.3228], ["Zn", "4j", 0.5, 0, 0.1595]], "relaxed_in": "r²SCAN", "starting_structure": "a calculated one from the Alexandria database"}, "ground_state": {"method": "r²SCAN", "program": "dft", "energy_above_hull_meV_per_atom": 34, "magnetic_order": "none"}, "notes_on_the_results": {"notes": ["The plasma frequency is 5.56 eV along b, 4.21 along a and 4.14 along c, with a root mean square of 4.68. On their own k-mesh, these sums have 0.42 states per eV and atom at the Fermi level.", "The resistivity times λ is 10.0 × 10⁻¹⁶ Ω m² along b, 18.0 along c and 18.0 along a, with a harmonic mean of 14.2.", "The remaining notes are on the crystal's structure and ground state.", "The crystal lies 34 meV per atom above another structure of this formula, one from OQMD in space group P-62m."]}, "run_times": {"this_property": ["r²SCAN single point with band energies (6 atoms, 500 k-points, bands at 120 k-points): 15 s on 4 vCPUs (Intel Xeon).", "r²SCAN single point with band energies, 4 runs (6 atoms, 500 k-points): from 10 s (bands at 320 k-points) to 14 s (bands at 832 k-points) on 16 vCPUs (Intel Xeon), summing to 48 s.", "BoltzTraP2, band interpolation and Boltzmann transport, 3 runs (6 atoms, 6 bands): from 8 s (120 irreducible k-points) to 8 s (832 irreducible k-points) on 4 vCPUs (Intel Xeon), summing to 24 s.", "Together these used 15 vCPU-minutes."]}}